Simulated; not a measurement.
{"property": "capture of carriers at a defect's level", "host": "silicon", "formula": "Si", "space_group": "Fd-3m", "defect": "Bi on a site of Si next to an interstitial Si", "symbol": "Bi_Si–Si_i", "level": "(0/-1)", "series": ["Capture at the levels of Bi_Si–Si_i in silicon", "Capture at the (0/-1) level of Bi_Si in silicon, alone and with a neighbouring defect", "Capture at the (0/-1) level of Si_i in silicon, alone and with a neighbouring defect"], "method": "Every value is calculated by DFT, and not measured, in our plane-wave PAW DFT code. Each is under its method's name: the screened hybrid HSE06; DD-r²SCAN, which is r²SCAN with a share of 1/ε∞ = 0.089 of unscreened exact exchange; the middle-range hybrid HISS; or plain r²SCAN, whose gap is too narrow. The cell has 216 sites, on r²SCAN's lattice, with a shifted 2×2×2 k-mesh and smooth cutoffs centred on 300 eV (HSE06 and HISS) and 330 eV (DD-r²SCAN and r²SCAN). Each charge's start came from a search of many sites, shapes and spins in r²SCAN and HSE06, on an earlier build. HSE06 relaxed those starts. To find two states that a downhill path joins, one charge's structure is then given the other charge and relaxed. Each method relaxed both states at those spins, and followed each along the line through the minima, with closed shells kept unpolarised. Lower electronic states were searched for at both minima's structures, and not at the other points. The points take a looser SCF tolerance than the default, which moved a test's energy by under 0.2 meV. Where the carrier leaves its orbital on the defect, the difference of the two curves is extended as a straight line. Levels have Kumagai and Oba's correction (Phys. Rev. B 89, 195205), and count from that method's own band edges. Cross-sections follow Alkauskas, Yan and Van de Walle (Phys. Rev. B 90, 075202), on each method's anharmonic curves. All take HSE06's electron–phonon coupling with the bands within 26 meV of the edge, uncorrected for the cell's charge, and a point charge's Sommerfeld factor at HSE06's harmonic mean mass. That analysis is by our own code. There is no spin–orbit coupling, dispersion term, vibrational entropy or narrowing of the gap by vibrations.", "lab_check": {"result": "This kind missed most of the marks that were set before it was compared with measurements. Only its levels passed. The figures are HSE06's, mostly for Si, Ge and GaN, and no gate oxide or silicon nitride was checked.", "levels": "Passed in HSE06 and DD-r²SCAN, and missed in the other two. 55 of 57 were found, and missed by 0.13 eV on average (10% of the gap), and by up to 0.67. DD-r²SCAN's missed by 0.13, HISS's by 0.18 and r²SCAN's by 0.28. Differences within a host missed by 0.14 eV, which is 90% of their mean size, though those over 0.2 eV had the right sign in 93% of pairs. The only three in oxides (Ga₂O₃ and ZnO) were all about 0.4 eV too shallow (34 to 71% of their depth). HSE06's gaps of GaN and AlN are 8% too narrow, and the other hybrids' 5 to 16% too wide. Oxides' gaps may be further off.", "relaxation_energies": "Missed. 20 were too large by 0.17 eV on average (53% of the measured mean), as an offset and not a factor, and the other hybrids' were larger still. In GaN about 0.07 eV of that comes from how the measured ones are defined. Changes within a host were good to 28%, and those over 0.1 eV had the right sign in 96% of pairs. Ten phonon energies were 37% too low, largely as they leave out the ions beyond the cell.", "light": "Missed. All 16 energies were too low, by 0.45 eV on average (17%; DD-r²SCAN's missed by 12% and HISS's by 11%) and by up to 1.3 in ZnO, though changes over 0.2 eV within a host all had the right sign. Ten widths in GaN were within 11% on average, but their order was unreliable.", "cross_sections": "Missed badly. 30 of 44 got a value. The 16 that release under three times their relaxation energy were off by a median factor of 10, and by up to 10⁵. The other 14 were off by a median factor of about 6,000, and by up to 10¹⁰ or more, nearly all too low, as were all 7 at attractive centres.", "barriers": "Missed. The cross-sections' own had a value for only 11, which missed by 0.02 eV on average, or as much as their size. Of the 16 classical barriers on the curves, 8 were under 0.1 eV, and the rest were 0.12 to 2.3 eV. So a high barrier or a small cross-section here doesn't show that the real capture is slow."}, "known_error": "A random sample, of 69 levels of 25 defects, was repeated in HSE06 in a cell about twice as large, at one k-point. In gaps over 2 eV the levels moved by 0.3% of the gap on average, the relaxation energies by 1.5% of their mean and the barriers by 5% of theirs. In narrower gaps those were 1.3%, 7% and 27%, the last mostly in a few cases. Cross-sections typically moved under twofold, but at worst by over 10⁵ (in Ge). By the later, fuller set of those repeats, about one in nine distances between the minima, and one in seven Huang–Rhys factors, moved by 10% or more. Searching 26 crossings in all coordinates changed their barriers by about 20% of their mean, and lowered 5 by over 0.1 eV. In a small cell, VASP's HSE06 repeated 172 sums of the two relaxation energies to 0.3% of their mean in the wider gaps, and to 0.5% in the narrower. In one more it ended in another electronic state, and was 55% higher. A barrier that rests on an extended curve is rough. Searching 61 defects again, with three times the random moves, found a lower state at 7 of their 183 stable charges (4%).", "definitions": "Q is the mass-weighted distance along the straight line from the higher charge's minimum (x = 0) to the lower's (x = 1). A charge's relaxation energy is its energy at the other's structure above its own minimum. Its phonon energy is from the cell's curvature along Q about that minimum, and its Huang–Rhys factor counts the phonons in its relaxation. A barrier on the curves is the least classical energy at which the two states meet, with the carrier at its band's edge. Tunnelling or a crossing off the line can make a real activation energy far lower, and a repulsive centre's field adds to it. Marcus's is (released − λ)²/4λ, for the mean relaxation energy λ, where the two are within twofold. A capture is inverted if it releases more than the final charge's relaxation energy. Light's energies are vertical ones, between the level and that band's edge. They're given where they lie in the gap and both charges keep the carrier on the defect, and don't show that it glows. A width is at half height, for a Gaussian. It takes one vibration along the line for all those in the cell, and so is narrower than they would give wherever soft and stiff ones both take part. A cross-section is for direct capture by many phonons alone, into one final structure, and is the coefficient over √(3kT/m), with the density-of-states mass. It leaves out capture through excited or hydrogen-like states, other vibrations, Auger capture and light, so a real one can be far larger. The carrier is taken to be in its band, though many oxides trap holes by themselves. A host's atom between the sites, with an empty site beside it, has sometimes just swung aside by about 1 Å, with its bonds whole. A small v is a vacancy.", "notes_with_values_in_HSE06_unless_they_name_another_method": ["Some of these results are doubtful; see the notes after them."], "band_gap_eV": {"HSE06": 1.14, "DD-r²SCAN": 1.15, "HISS": 1.42, "r²SCAN": 0.77}, "level_above_valence_band_eV": {"HSE06": 0.92, "DD-r²SCAN": 0.91, "HISS": 1.16, "r²SCAN": 0.66}, "distance_between_the_minima_u½Å": {"HSE06": 0.87, "DD-r²SCAN": 0.91, "HISS": 0.89, "r²SCAN": 0.82}, "longest_move_of_an_atom_Å": {"HSE06": 0.06, "DD-r²SCAN": 0.06, "HISS": 0.06, "r²SCAN": 0.05}, "states": [{"charge": 0, "net_spin_μB": 1, "structure_in_HSE06": "One Si lies between the sites, with 3 Si at 2.29 to 2.34 Å and 1 Bi at 2.52 Å. One Bi lies between the sites, with 9 Si at 2.52 to 3.24 Å. One Si lies between the sites, with 4 Si at 2.29 to 2.45 Å and 1 Bi at 3.06 Å. A 4-fold site of Si is empty, 1.28 Å from the Si, 1.43 Å from the Bi and 3.62 Å from the Si. A 4-fold site of Si is empty, 2.66 Å from the Si, 1.77 Å from the Bi and 1.32 Å from the Si. The two empty sites are 2.36 Å apart. Of the host's other atoms, these have drawn apart: Si–Si from 2.36 to 3.43 Å.", "relaxation_energy_eV": {"HSE06": 0.04, "DD-r²SCAN": 0.04, "HISS": 0.04, "r²SCAN": 0.03}, "phonon_energy_meV": {"HSE06": 20, "DD-r²SCAN": 19, "HISS": 20, "r²SCAN": 19}, "Huang_Rhys_factor": {"HSE06": 1.8, "DD-r²SCAN": 1.9, "HISS": 1.9, "r²SCAN": 1.6}}, {"charge": -1, "net_spin_μB": 0, "structure_in_HSE06": "One Si lies between the sites, with 4 Si at 2.28 to 2.34 Å. One Si lies between the sites, with 3 Si at 2.28 to 2.34 Å and 1 Bi at 2.51 Å. One Bi lies between the sites, with 7 Si at 2.51 to 3.23 Å. One Si lies between the sites, with 4 Si at 2.28 to 2.44 Å and 1 Bi at 3.06 Å. A 4-fold site of Si is empty, 1.00 Å from the Si, 3.26 Å from the Si and 3.93 Å from the Bi. A 4-fold site of Si is empty, 3.11 Å from the Si, 1.28 Å from the Si and 1.43 Å from the Bi. A 4-fold site of Si is empty, 2.27 Å from the Si, 2.66 Å from the Si and 1.74 Å from the Bi.", "relaxation_energy_eV": {"HSE06": 0.03, "DD-r²SCAN": 0.04, "HISS": 0.04, "r²SCAN": 0.03}, "phonon_energy_meV": {"HSE06": 19, "DD-r²SCAN": 19, "HISS": 20, "r²SCAN": 19}, "Huang_Rhys_factor": {"HSE06": 1.8, "DD-r²SCAN": 1.9, "HISS": 1.9, "r²SCAN": 1.5}}], "electron_capture": {"reaction": "Bi_Si–Si_i(0) + e⁻ → Bi_Si–Si_i(-1)", "centre": "neutral", "energy_released_eV": {"HSE06": 0.22, "DD-r²SCAN": 0.24, "HISS": 0.26, "r²SCAN": 0.12}, "barrier_on_the_curves_eV": {"HSE06": 0.35, "DD-r²SCAN": 0.48, "HISS": 0.52, "r²SCAN": 0.08}, "Marcus's_barrier_eV": {"HSE06": 0.23, "DD-r²SCAN": 0.3, "HISS": 0.32, "r²SCAN": 0.06}, "emitted_light_eV": {"HSE06": 0.18, "DD-r²SCAN": 0.21, "HISS": 0.22, "r²SCAN": 0.09}, "its_width_at_0_K_eV": {"HSE06": 0.06, "DD-r²SCAN": 0.06, "HISS": 0.06, "r²SCAN": 0.05}, "absorbed_light_that_frees_the_carrier_eV": {"HSE06": 0.25, "DD-r²SCAN": 0.28, "HISS": 0.3, "r²SCAN": 0.15}, "doubts_on_the_cross_section": "In HSE06 the capture releases over three times its relaxation energy, where one vibration gives far too little, and other routes usually take over.", "direct_multiphonon_cross_section_at_300_K_cm²": {"HSE06": 1.3e-17, "DD-r²SCAN": 2.1e-18, "HISS": 1.1e-18, "r²SCAN": 1.5e-15}, "its_range_among_the_hybrids_in_decades": 1.1, "in_HSE06": {"coupling_eV_per_u½Å": 0.014, "coupling_taken_at": "Bi_Si–Si_i(-1)", "Sommerfeld_factor_at_300_K": 1.0, "coefficient_at_300_K_cm³_per_s": 2.6e-10, "cross_section_cm²": {"150 K": 1.7e-18, "450 K": 4.9e-17}, "its_activation_energy_near_300_K_eV": 0.08}}, "hole_capture": {"reaction": "Bi_Si–Si_i(-1) + h⁺ → Bi_Si–Si_i(0)", "centre": "attractive", "energy_released_eV": {"HSE06": 0.92, "DD-r²SCAN": 0.91, "HISS": 1.16, "r²SCAN": 0.66}, "barrier_on_the_curves_eV": {"HSE06": "over 2.5", "DD-r²SCAN": "over 2.5", "HISS": "over 2.5", "r²SCAN": "over 2.5"}, "Marcus's_barrier_eV": {"HSE06": "over 2.5", "DD-r²SCAN": "over 2.5", "HISS": "over 2.5", "r²SCAN": "over 2.5"}, "emitted_light_eV": {"HSE06": 0.89, "DD-r²SCAN": 0.87, "HISS": 1.12, "r²SCAN": 0.63}, "its_width_at_0_K_eV": {"HSE06": 0.06, "DD-r²SCAN": 0.06, "HISS": 0.07, "r²SCAN": 0.06}, "absorbed_light_that_frees_the_carrier_eV": {"HSE06": 0.96, "DD-r²SCAN": 0.94, "HISS": 1.2, "r²SCAN": 0.69}, "doubts_on_the_cross_section": "In HSE06 the capture releases over three times its relaxation energy, where one vibration gives far too little, and other routes usually take over. An attractive centre often captures much faster through its hydrogen-like states.", "direct_multiphonon_cross_section_at_300_K_cm²": {"HSE06": "under 1e-24", "DD-r²SCAN": "under 1e-24", "HISS": "under 1e-24", "r²SCAN": "under 1e-24"}, "in_HSE06": {"coupling_eV_per_u½Å": 0.0024, "coupling_taken_at": "Bi_Si–Si_i(0)", "Sommerfeld_factor_at_300_K": 6.9}}, "agreement_between_methods": {"the_level_lies": {"in the gap's upper half": "HSE06, DD-r²SCAN, HISS and r²SCAN"}, "the_lower_barrier_on_the_curves_is": {"the electron's": "HSE06, DD-r²SCAN, HISS and r²SCAN"}, "the_electron's_capture_is": {"inverted": "HSE06, DD-r²SCAN, HISS and r²SCAN"}, "the_hole's_capture_is": {"inverted": "HSE06, DD-r²SCAN, HISS and r²SCAN"}, "range_of_λ_among_the_hybrids_as_percent_of_its_mean": 10}, "atoms_in_HSE06": {"orbital_that_takes_the_carrier": "By Löwdin's projections at x = 0.5 and one k-point, which can make like atoms differ, it has 41% on Bi1 (mostly p) and 7% on Si1 (mostly p), and 10% on the half of the atoms that is furthest from the defect.", "bonds_and_near_distances_that_change_most_Å_from_0_to_-1": ["Si7–Bi1 3.052 → 2.982", "Si6–Bi1 3.052 → 2.984", "Si8–Si1 2.429 → 2.407", "Si13–Si6 2.337 → 2.351", "Si9–Si12 2.347 → 2.333", "Si2–Bi1 2.523 → 2.510"], "columns": "atom | place at x = 0, in Å from the defect's middle | move to x = 1, in Å | moments at x = 0 and 1, in μB", "nearest_atoms": ["Si1 | 1.41 1.41 -0.99 | 0.02 0.02 0.02 | 0.05 0.00", "Si2 | -0.32 -0.32 1.72 | -0.01 -0.01 0.00 | 0.02 0.00", "Bi1 | -0.74 -0.74 -0.74 | 0.01 0.02 0.01 | 0.36 0.00", "Si3 | 1.30 1.30 1.29 | 0.00 0.00 0.01 | 0.01 0.00", "Si4 | 0.64 -2.31 2.30 | 0.00 0.01 0.02 | 0.02 0.00", "Si5 | -2.31 0.64 2.30 | 0.01 0.00 0.02 | 0.02 0.00", "Si6 | 2.01 -0.71 -2.06 | -0.05 0.00 0.03 | 0.03 0.00", "Si7 | -0.71 2.01 -2.06 | 0.00 -0.04 0.03 | 0.03 0.00", "Si8 | 3.13 3.13 -0.97 | 0.01 0.01 0.01 | 0.01 0.00", "Si9 | -2.54 -2.54 -0.90 | 0.02 0.01 0.00 | 0.02 0.00", "Si10 | 1.99 -0.94 3.63 | 0.00 0.00 0.01 | 0.01 0.00", "Si11 | -0.94 1.99 3.63 | 0.00 0.00 0.01 | 0.01 0.00", "Si12 | -0.87 -3.65 -2.13 | 0.00 0.02 0.00 | 0.02 0.00", "Si13 | 3.35 0.51 -3.53 | -0.02 -0.02 0.01 | 0.02 0.00"]}, "curves_in_HSE06": {"columns": "x | Q in u½Å | the cell's energy in eV above its own minimum, of Bi_Si–Si_i(0) | of Bi_Si–Si_i(-1). Brackets mark a point that the curve leaves out, as one charge's electrons are changing their state there or before it, and a dash one that wasn't obtained.", "points": ["-8.41 | -7.35 | 2.597 | 2.958", "-6.19 | -5.41 | 1.402 | 1.725", "-4.08 | -3.56 | 0.603 | 0.860", "-1.98 | -1.73 | 0.140 | 0.297", "0.00 | 0.00 | 0.000 | 0.034", "0.25 | 0.22 | 0.002 | 0.019", "0.50 | 0.44 | 0.009 | 0.009", "0.75 | 0.66 | 0.020 | 0.002", "1.00 | 0.87 | 0.035 | 0.000", "3.02 | 2.64 | 0.325 | 0.146", "5.05 | 4.41 | 0.931 | 0.625", "6.92 | 6.05 | 1.823 | 1.438", "8.71 | 7.61 | 3.072 | 2.650"]}, "host_crystal": {"primitive_cell_Å": ["0.0000 2.7221 -2.7221", "-2.7221 -2.7221 0.0000", "0.0000 2.7221 2.7221"], "supercell_matrix": [[-3, -6, -3], [-3, 0, 3], [-3, 0, -3]], "nearest_image_Å": 16.3, "means_over_directions_in_HSE06": {"optical_permittivity": 11.22, "static_permittivity": 11.2}, "masses_of_one_band_and_valley_in_HSE06": {"electron": {"density_of_states": 0.32, "harmonic_mean": 0.26}, "hole": {"density_of_states": 0.57, "harmonic_mean": 0.22}}}, "notes_on_the_results": {"notes_with_values_in_HSE06_unless_they_name_another_method": ["In Bi_Si–Si_i(0), Bi has left its site.", "In Bi_Si–Si_i(-1), Bi has left its site."]}, "run_times": ["HSE06 relaxation and search for lower electronic states in our DFT code, 3 runs (217 atoms): 29 to 35 s each on one H100.", "HSE06 in our DFT code: both charges' relaxations, the points of both curves, and the searches for lower electronic states (217 atoms): 252 s on one H100.", "HSE06 relaxation of the perfect supercell, and band edges in the primitive cell, in our DFT code (216 atoms): 23 s on one H200.", "HSE06 electron–phonon couplings with the band edges in our DFT code (217 atoms): 227 s on one H100.", "DD-r²SCAN in our DFT code: both charges' relaxations, the points of both curves, and the searches for lower electronic states (217 atoms): 387 s on one H100.", "DD-r²SCAN relaxation of the perfect supercell, and band edges in the primitive cell, in our DFT code (216 atoms): 18 s on one H200.", "HISS in our DFT code: both charges' relaxations, the points of both curves, and the searches for lower electronic states (217 atoms): 323 s on one H100.", "HISS relaxation of the perfect supercell, and band edges in the primitive cell, in our DFT code (216 atoms): 29 s on one H100.", "r²SCAN in our DFT code: both charges' relaxations, the points of both curves, and the searches for lower electronic states (217 atoms): 2,559 s on 32 vCPUs (AMD EPYC 9755).", "r²SCAN relaxation of the perfect supercell, and band edges in the primitive cell, in our DFT code (216 atoms): 31 s on 32 vCPUs (AMD EPYC)."]}